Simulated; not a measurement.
{"series": "The ions of ZrClₙ(NEtMe), in the gas", "what_changes": "the number of Cl ligands, n", "about": "These values are gathered from the members' own records, and the series may have further members that aren't given here. A pair of members is compared in the methods that have both. The methods disagree on it if two put it in opposite orders, each by more than any stated margin, and it's otherwise too close to tell if one is within that margin. Signs are counted likewise. A percentage is null where the mean size is within the margin. Agreement between methods doesn't show that they're right.", "quantities": [{"quantity": "the vertical ionisation energy, in eV", "methods_and_checks": ["Single points in PySCF, in a triple-zeta basis with diffuse functions (quadruple zeta for CCSD(T)), on ωB97X-D3(BJ) structures, with a shared spin–orbit shift and, unless the value is vertical, zero-point energy. A member may never have been made. The check that follows covers only the members that are marked as within it. On 24 measured vertical ionisation energies of transition metals' compounds (d⁰ and d¹⁰ halides and oxides, metallocenes and two carbonyls), ωB97M-V is off by a mean of 0.22 eV (2.3%), which passes the limit of 5% that was set beforehand, as do its trends."], "members": [{"member": "Zr(NEtMe)", "note": "The methods disagree on the spin of Zr(NEtMe): the quartet is lower in PBE0-D3(BJ) and r²SCAN-D4, by up to 0.09 eV. The relaxed Zr(NEtMe) is taken as the doublet in every method.", "ωB97M-V": 5.79, "PBE0-D3(BJ)": 5.54, "r²SCAN-D4": 5.5, "B2GP-PLYP-D3(BJ)": 5.65, "CCSD(T)": 5.89}, {"member": "ZrCl2(NEtMe)", "ωB97M-V": 6.89, "PBE0-D3(BJ)": 6.86, "r²SCAN-D4": 6.83, "B2GP-PLYP-D3(BJ)": 6.8, "CCSD(T)": 6.87}, {"member": "ZrCl3(NEtMe)", "ωB97M-V": 9.13, "PBE0-D3(BJ)": 8.95, "r²SCAN-D4": 8.81, "B2GP-PLYP-D3(BJ)": 9.17}], "agreement": {"margin": 0.05, "all methods": {"on_each_member's_sign": {"agree": 3, "disagree": 0}, "on_each_pair's_order": {"agree": 3, "disagree": 0}}, "PBE0-D3(BJ) against ωB97M-V": {"on_each_member's_sign": {"agree": 3, "disagree": 0}, "on_each_pair's_order": {"agree": 3, "disagree": 0}, "mean_difference": -0.153, "mean_absolute_difference_as_percent_of_the_mean_size": 2.1, "mean_absolute_difference_in_changes_between_members_as_percent_of_their_mean_size": 6.6}, "r²SCAN-D4 against ωB97M-V": {"on_each_member's_sign": {"agree": 3, "disagree": 0}, "on_each_pair's_order": {"agree": 3, "disagree": 0}, "mean_difference": -0.223, "mean_absolute_difference_as_percent_of_the_mean_size": 3.1, "mean_absolute_difference_in_changes_between_members_as_percent_of_their_mean_size": 7.8}, "B2GP-PLYP-D3(BJ) against ωB97M-V": {"on_each_member's_sign": {"agree": 3, "disagree": 0}, "on_each_pair's_order": {"agree": 3, "disagree": 0}, "mean_difference": -0.0633, "mean_absolute_difference_as_percent_of_the_mean_size": 1.2, "mean_absolute_difference_in_changes_between_members_as_percent_of_their_mean_size": 5.4}, "CCSD(T) against ωB97M-V": {"on_each_member's_sign": {"agree": 2, "disagree": 0}, "on_each_pair's_order": {"agree": 1, "disagree": 0}, "mean_difference": 0.04, "mean_absolute_difference_as_percent_of_the_mean_size": 0.9, "mean_absolute_difference_in_changes_between_members_as_percent_of_their_mean_size": 10.9}}}, {"quantity": "the adiabatic ionisation energy, in eV", "methods_and_checks": ["Single points in PySCF, in a triple-zeta basis with diffuse functions (quadruple zeta for CCSD(T)), on ωB97X-D3(BJ) structures, with a shared spin–orbit shift and, unless the value is vertical, zero-point energy. A member may never have been made. Each ion has the lowest form that any start reached. Other isomers weren't searched for, and may lie lower. The check that follows covers only the members that are marked as within it. On 23 measured adiabatic ionisation energies of transition metals' compounds (small oxides, carbonyls, Cp compounds and three monofluorides), ωB97M-V is off by a mean of 0.22 eV (2.9%), which passes the limit of 5% that was set beforehand, as do its trends."], "members": [{"member": "Zr(NEtMe)", "note": "Zr(NEtMe)⁺ has 1 new Zr–C contact at a bonding distance (2.57 Å) and 1 new Zr–H contact at a bonding distance (2.24 Å). So this value isn't comparable with an intact ion's. The methods disagree on the spin of Zr(NEtMe): the quartet is lower in PBE0-D3(BJ) and r²SCAN-D4, by up to 0.09 eV. The relaxed Zr(NEtMe) is taken as the doublet in every method.", "ωB97M-V": 5.65, "PBE0-D3(BJ)": 5.39, "r²SCAN-D4": 5.38, "B2GP-PLYP-D3(BJ)": 5.55, "CCSD(T)": 5.78}, {"member": "ZrCl2(NEtMe)", "note": "ZrCl2(NEtMe)⁺ has 1 new Zr–C contact at a bonding distance (2.51 Å). So this value isn't comparable with an intact ion's.", "ωB97M-V": 6.59, "PBE0-D3(BJ)": 6.54, "r²SCAN-D4": 6.54, "B2GP-PLYP-D3(BJ)": 6.51, "CCSD(T)": 6.59}, {"member": "ZrCl3(NEtMe)", "ωB97M-V": 8.45, "PBE0-D3(BJ)": 8.31, "r²SCAN-D4": 8.23, "B2GP-PLYP-D3(BJ)": 8.5}], "agreement": {"margin": 0.05, "all methods": {"on_each_member's_sign": {"agree": 3, "disagree": 0}, "on_each_pair's_order": {"agree": 3, "disagree": 0}}, "PBE0-D3(BJ) against ωB97M-V": {"on_each_member's_sign": {"agree": 3, "disagree": 0}, "on_each_pair's_order": {"agree": 3, "disagree": 0}, "mean_difference": -0.15, "mean_absolute_difference_as_percent_of_the_mean_size": 2.2, "mean_absolute_difference_in_changes_between_members_as_percent_of_their_mean_size": 7.5}, "r²SCAN-D4 against ωB97M-V": {"on_each_member's_sign": {"agree": 3, "disagree": 0}, "on_each_pair's_order": {"agree": 3, "disagree": 0}, "mean_difference": -0.18, "mean_absolute_difference_as_percent_of_the_mean_size": 2.6, "mean_absolute_difference_in_changes_between_members_as_percent_of_their_mean_size": 7.9}, "B2GP-PLYP-D3(BJ) against ωB97M-V": {"on_each_member's_sign": {"agree": 3, "disagree": 0}, "on_each_pair's_order": {"agree": 3, "disagree": 0}, "mean_difference": -0.0433, "mean_absolute_difference_as_percent_of_the_mean_size": 1.1, "mean_absolute_difference_in_changes_between_members_as_percent_of_their_mean_size": 5.4}, "CCSD(T) against ωB97M-V": {"on_each_member's_sign": {"agree": 2, "disagree": 0}, "on_each_pair's_order": {"agree": 1, "disagree": 0}, "mean_difference": 0.065, "mean_absolute_difference_as_percent_of_the_mean_size": 1.1, "mean_absolute_difference_in_changes_between_members_as_percent_of_their_mean_size": 13.8}}}, {"quantity": "the adiabatic electron affinity, in eV", "methods_and_checks": ["Single points in PySCF, in a triple-zeta basis with diffuse functions (quadruple zeta for CCSD(T)), on ωB97X-D3(BJ) structures, with a shared spin–orbit shift and, unless the value is vertical, zero-point energy. A member may never have been made. Each ion has the lowest form that any start reached. Other isomers weren't searched for, and may lie lower. The check that follows covers only the members that are marked as within it. On 36 measured adiabatic electron affinities of transition metals' compounds (mostly oxides and carbonyls, with only two halides), ωB97M-V is off by a mean of 0.20 eV (9.8%), which passes the limit of 12% that was set beforehand, as do its trends."], "members": [{"member": "Zr(NEtMe)", "note": "The methods disagree on the spin of Zr(NEtMe): the quartet is lower in PBE0-D3(BJ) and r²SCAN-D4, by up to 0.09 eV. The relaxed Zr(NEtMe) is taken as the doublet in every method. In the reference determinant of B2GP-PLYP-D3(BJ), Zr(NEtMe)⁻ is a mixture of spins (⟨S²⟩ is 2.21, against 2.00 for a pure triplet), which makes B2GP-PLYP-D3(BJ) less sure. Its own record has more doubts.", "ωB97M-V": 0.44, "PBE0-D3(BJ)": 0.55, "r²SCAN-D4": 0.61, "B2GP-PLYP-D3(BJ)": 0.33, "CCSD(T)": 0.42}, {"member": "ZrCl2(NEtMe)", "ωB97M-V": 0.82, "PBE0-D3(BJ)": 0.66, "r²SCAN-D4": 0.62, "B2GP-PLYP-D3(BJ)": 0.79, "CCSD(T)": 0.91}, {"member": "ZrCl3(NEtMe)", "ωB97M-V": 1.1, "PBE0-D3(BJ)": 1.03, "r²SCAN-D4": 1.0, "B2GP-PLYP-D3(BJ)": 0.92}], "agreement": {"margin": 0.05, "all methods": {"on_each_member's_sign": {"agree": 3, "disagree": 0}, "on_each_pair's_order": {"agree": 2, "disagree": 0, "too_close_to_tell": 1}}, "PBE0-D3(BJ) against ωB97M-V": {"on_each_member's_sign": {"agree": 3, "disagree": 0}, "on_each_pair's_order": {"agree": 3, "disagree": 0}, "mean_difference": -0.04, "mean_absolute_difference_as_percent_of_the_mean_size": 14.4, "mean_absolute_difference_in_changes_between_members_as_percent_of_their_mean_size": 40.9}, "r²SCAN-D4 against ωB97M-V": {"on_each_member's_sign": {"agree": 3, "disagree": 0}, "on_each_pair's_order": {"agree": 2, "disagree": 0, "too_close_to_tell": 1}, "mean_difference": -0.0433, "mean_absolute_difference_as_percent_of_the_mean_size": 19.9, "mean_absolute_difference_in_changes_between_members_as_percent_of_their_mean_size": 56.1}, "B2GP-PLYP-D3(BJ) against ωB97M-V": {"on_each_member's_sign": {"agree": 3, "disagree": 0}, "on_each_pair's_order": {"agree": 3, "disagree": 0}, "mean_difference": -0.107, "mean_absolute_difference_as_percent_of_the_mean_size": 13.6, "mean_absolute_difference_in_changes_between_members_as_percent_of_their_mean_size": 22.7}, "CCSD(T) against ωB97M-V": {"on_each_member's_sign": {"agree": 2, "disagree": 0}, "on_each_pair's_order": {"agree": 1, "disagree": 0}, "mean_difference": 0.035, "mean_absolute_difference_as_percent_of_the_mean_size": 8.7, "mean_absolute_difference_in_changes_between_members_as_percent_of_their_mean_size": 28.9}}}, {"quantity": "the peak of the total cross section for ionisation by electrons, in Å²", "methods_and_checks": ["The binary-encounter-Bethe (BEB) model, on PySCF's Hartree–Fock orbitals with its threshold moved to DFT's ionisation energy, or on G₀W₀'s levels from ωB97X-D3(BJ). Both have core potentials beyond Ne. On 1 measured peak cross section of a transition metal's compound, BEB on Hartree–Fock's levels is off by 0.30 Å² (2.0%), but that is too few to judge."], "members": [{"member": "Zr(NEtMe)", "note": "The methods disagree on the spin of Zr(NEtMe): the quartet is lower in PBE0-D3(BJ) and r²SCAN-D4, by up to 0.09 eV. The relaxed Zr(NEtMe) is taken as the doublet in every method.", "BEB on Hartree–Fock's levels": 16.3, "BEB on G₀W₀'s levels": 18.9}, {"member": "ZrCl2(NEtMe)", "BEB on Hartree–Fock's levels": 20.4, "BEB on G₀W₀'s levels": 23.1}, {"member": "ZrCl3(NEtMe)", "BEB on Hartree–Fock's levels": 22.3, "BEB on G₀W₀'s levels": 25.5}], "agreement": {"BEB on G₀W₀'s levels against BEB on Hartree–Fock's levels": {"on_each_member's_sign": {"agree": 3, "disagree": 0}, "on_each_pair's_order": {"agree": 3, "disagree": 0}, "mean_difference": 2.83, "mean_absolute_difference_as_percent_of_the_mean_size": 14.4, "mean_absolute_difference_in_changes_between_members_as_percent_of_their_mean_size": 10.0}}}, {"quantity": "the mean static electronic polarisability, in Å³", "methods_and_checks": ["ωB97M-V without its VV10 term, in PySCF, with all electrons in x2c-TZVPPall and diffuse functions. The polarisability is the electronic part alone, from the dipole in small static fields. The check that follows covers only the members that are marked as within it. On 16 measured polarisabilities (of hydrides, halides, three metallocenes and OsO4), ωB97M-V is off by a mean of 0.31 Å³ (3.6%), which passes the limit of 6% that was set beforehand, as do its trends."], "members": [{"member": "Zr(NEtMe)", "note": "The methods disagree on the spin of Zr(NEtMe): the quartet is lower in PBE0-D3(BJ) and r²SCAN-D4, by up to 0.09 eV. The relaxed Zr(NEtMe) is taken as the doublet in every method.", "ωB97M-V": 24.4}, {"member": "ZrCl2(NEtMe)", "ωB97M-V": 18.2}, {"member": "ZrCl3(NEtMe)", "ωB97M-V": 19.3}]}]}